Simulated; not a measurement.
{"series": "dissociative adsorption, as the crystal changes (reaction: AlCl₃(g) → AlCl₂* + Cl*; face: (001)-2×1; cover of the other sites: H; site: the two atoms of one dimer)", "what_changes": "the crystal", "about": "These values are gathered from the members' own records, and the series may have further members that aren't given here. A pair of members is compared in the methods that have both. The methods disagree on it if two put it in opposite orders, each by more than any stated margin, and it's otherwise too close to tell if one is within that margin. Signs are counted likewise. A percentage is null where the mean size is within the margin. Agreement between methods doesn't show that they're right.", "quantities": [{"quantity": "the largest rise on the whole way from the reactants to the products, any desorption included, in eV", "methods_and_checks": [{"for": ["3C-SiC, at the two atoms of one dimer (bare Si and bare Si)"], "about": "Plane-wave PAW DFT on slabs in the DFT code, with no zero-point terms. A learned potential proposed the structures, r²SCAN+rVV10 converged them, and any other method is a single point on those. This sort of step missed our check against measurements. Against 3 measured activation energies of hydrides' and HCl's sticking on Si(001) and Ge(001), with zero-point terms added and the lowest of our mechanisms for each, r²SCAN+rVV10 was off by 0.33 eV on average (98% of their mean size), and too low in each. On the same structures the error was 0.26 eV (77%) in HSE06-D3(BJ), 0.21 eV (62%) in rev-vdW-DF2, 0.19 eV (57%) in RPBE. An apparent activation energy of sticking is only a rough measure of the saddle's energy from the gas. RPBE has no dispersion term, so can put a state that dispersion binds, as it does a large adsorbed molecule, far too high. The methods' agreement is therefore also counted without it."}, {"for": ["Ge, at the two atoms of one dimer (bare Ge and bare Ge)"], "about": "Plane-wave PAW DFT on slabs in the DFT code, with no zero-point terms. A learned potential proposed the structures, r²SCAN+rVV10 converged them, and any other method is a single point on those. This sort of step missed our check against measurements. Against 3 measured activation energies of hydrides' and HCl's sticking on Si(001) and Ge(001), with zero-point terms added and the lowest of our mechanisms for each, r²SCAN+rVV10 was off by 0.33 eV on average (98% of their mean size), and too low in each. On the same structures the error was 0.26 eV (77%) in HSE06-D3(BJ), 0.21 eV (62%) in rev-vdW-DF2, 0.19 eV (57%) in RPBE. An apparent activation energy of sticking is only a rough measure of the saddle's energy from the gas. RPBE has no dispersion term, so can put a state that dispersion binds, as it does a large adsorbed molecule, far too high. The methods' agreement is therefore also counted without it. A value “on a cluster” is a hybrid's on the slab, corrected to the named method on a cluster that is cut from it, and so isn't independent of that hybrid's."}], "members": [{"member": "3C-SiC, at the two atoms of one dimer (bare Si and bare Si)", "note": "Its own record lists a doubt. Its path starts with one bond already parted, for which no saddle was located.", "r²SCAN+rVV10": 0.04, "HSE06-D3(BJ)": 0.03, "rev-vdW-DF2": 0.03, "RPBE": 0.01}, {"member": "Ge, at the two atoms of one dimer (bare Ge and bare Ge)", "note": "No saddle was found.", "r²SCAN+rVV10": 0.46, "HSE06-D3(BJ)": 0.42, "rev-vdW-DF2": 0.43, "RPBE": 0.36, "ωB97M-V on a cluster": 0.42}], "agreement": {"margin": 0.03, "all methods but RPBE and ωB97M-V on a cluster": {"on_each_member's_sign": {"agree": 1, "disagree": 0, "too_close_to_tell": 1}, "on_each_pair's_order": {"agree": 1, "disagree": 0}}, "all methods": {"on_each_member's_sign": {"agree": 1, "disagree": 0, "too_close_to_tell": 1}, "on_each_pair's_order": {"agree": 1, "disagree": 0}}, "HSE06-D3(BJ) against r²SCAN+rVV10": {"on_each_member's_sign": {"agree": 1, "disagree": 0, "too_close_to_tell": 1}, "on_each_pair's_order": {"agree": 1, "disagree": 0}, "mean_difference": -0.025, "mean_absolute_difference_as_percent_of_the_mean_size": 10.0, "mean_absolute_difference_in_changes_between_members_as_percent_of_their_mean_size": 7.1}, "rev-vdW-DF2 against r²SCAN+rVV10": {"on_each_member's_sign": {"agree": 1, "disagree": 0, "too_close_to_tell": 1}, "on_each_pair's_order": {"agree": 1, "disagree": 0}, "mean_difference": -0.02, "mean_absolute_difference_as_percent_of_the_mean_size": 8.0, "mean_absolute_difference_in_changes_between_members_as_percent_of_their_mean_size": 4.8}, "RPBE against r²SCAN+rVV10": {"on_each_member's_sign": {"agree": 1, "disagree": 0, "too_close_to_tell": 1}, "on_each_pair's_order": {"agree": 1, "disagree": 0}, "mean_difference": -0.065, "mean_absolute_difference_as_percent_of_the_mean_size": 26.0, "mean_absolute_difference_in_changes_between_members_as_percent_of_their_mean_size": 16.7}}}, {"quantity": "the reaction energy, in eV", "methods_and_checks": [{"for": ["3C-SiC, at the two atoms of one dimer (bare Si and bare Si)"], "about": "Plane-wave PAW DFT on slabs in the DFT code, with no zero-point terms. A learned potential proposed the structures, r²SCAN+rVV10 converged them, and any other method is a single point on those. This sort of step missed our check against measurements. Against 3 measured activation energies of hydrides' and HCl's sticking on Si(001) and Ge(001), with zero-point terms added and the lowest of our mechanisms for each, r²SCAN+rVV10 was off by 0.33 eV on average (98% of their mean size), and too low in each. On the same structures the error was 0.26 eV (77%) in HSE06-D3(BJ), 0.21 eV (62%) in rev-vdW-DF2, 0.19 eV (57%) in RPBE. An apparent activation energy of sticking is only a rough measure of the saddle's energy from the gas. RPBE has no dispersion term, so can put a state that dispersion binds, as it does a large adsorbed molecule, far too high. The methods' agreement is therefore also counted without it."}, {"for": ["Ge, at the two atoms of one dimer (bare Ge and bare Ge)"], "about": "Plane-wave PAW DFT on slabs in the DFT code, with no zero-point terms. A learned potential proposed the structures, r²SCAN+rVV10 converged them, and any other method is a single point on those. This sort of step missed our check against measurements. Against 3 measured activation energies of hydrides' and HCl's sticking on Si(001) and Ge(001), with zero-point terms added and the lowest of our mechanisms for each, r²SCAN+rVV10 was off by 0.33 eV on average (98% of their mean size), and too low in each. On the same structures the error was 0.26 eV (77%) in HSE06-D3(BJ), 0.21 eV (62%) in rev-vdW-DF2, 0.19 eV (57%) in RPBE. An apparent activation energy of sticking is only a rough measure of the saddle's energy from the gas. RPBE has no dispersion term, so can put a state that dispersion binds, as it does a large adsorbed molecule, far too high. The methods' agreement is therefore also counted without it. A value “on a cluster” is a hybrid's on the slab, corrected to the named method on a cluster that is cut from it, and so isn't independent of that hybrid's."}], "members": [{"member": "3C-SiC, at the two atoms of one dimer (bare Si and bare Si)", "note": "Its own record lists a doubt.", "r²SCAN+rVV10": -2.9, "HSE06-D3(BJ)": -3.34, "rev-vdW-DF2": -2.65, "RPBE": -1.74}, {"member": "Ge, at the two atoms of one dimer (bare Ge and bare Ge)", "r²SCAN+rVV10": -1.38, "HSE06-D3(BJ)": -1.6, "rev-vdW-DF2": -1.09, "RPBE": -0.54, "ωB97M-V on a cluster": -1.5}], "agreement": {"margin": 0.03, "all methods but RPBE and ωB97M-V on a cluster": {"on_each_member's_sign": {"agree": 2, "disagree": 0}, "on_each_pair's_order": {"agree": 1, "disagree": 0}}, "all methods": {"on_each_member's_sign": {"agree": 2, "disagree": 0}, "on_each_pair's_order": {"agree": 1, "disagree": 0}}, "HSE06-D3(BJ) against r²SCAN+rVV10": {"on_each_member's_sign": {"agree": 2, "disagree": 0}, "on_each_pair's_order": {"agree": 1, "disagree": 0}, "mean_difference": -0.33, "mean_absolute_difference_as_percent_of_the_mean_size": 15.4, "mean_absolute_difference_in_changes_between_members_as_percent_of_their_mean_size": 14.5}, "rev-vdW-DF2 against r²SCAN+rVV10": {"on_each_member's_sign": {"agree": 2, "disagree": 0}, "on_each_pair's_order": {"agree": 1, "disagree": 0}, "mean_difference": 0.27, "mean_absolute_difference_as_percent_of_the_mean_size": 12.6, "mean_absolute_difference_in_changes_between_members_as_percent_of_their_mean_size": 2.6}, "RPBE against r²SCAN+rVV10": {"on_each_member's_sign": {"agree": 2, "disagree": 0}, "on_each_pair's_order": {"agree": 1, "disagree": 0}, "mean_difference": 1.0, "mean_absolute_difference_as_percent_of_the_mean_size": 46.7, "mean_absolute_difference_in_changes_between_members_as_percent_of_their_mean_size": 21.1}}}]}